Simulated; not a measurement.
{"reaction": "RhCp(C4H6) → Rh(C4H6) + Cp", "what": "Loss of Cp from (butadiene)(cyclopentadienyl)rhodium as a radical, in the gas", "ligands": {"Cp": "cyclopentadienyl", "C4H6": "butadiene"}, "about": "Each species is calculated as one uncharged molecule in vacuum, in its lowest form found, whatever its form in a real solid, liquid or vapour. Molecules are chosen to fill series, and some have never been made.", "series": ["Loss of Cp from MCp(C4H6) as a radical, in the gas", "Loss of X from Rh(C4H6)X as a radical, in the gas", "Loss of Cp from RhCpZ (Z neutral) as a radical, in the gas"], "method": {"program": "The DFT code, in Gaussian basis sets, with all electrons and scalar relativity (X2C).", "structures": "Shapes, conformers and spins were searched with the learned potential OrbMol-v2. The lowest few of each spin were then relaxed in PBE0-D3(BJ), which also gave the harmonic vibrations. That used x2c-TZVPPall on C and H, and the energies' basis on other atoms.", "energies": "Single points on those structures, each with a search for lower electronic states, in x2c-TZVPPall (quadruple zeta from K on) with added diffuse functions, and with no counterpoise correction. Open shells are unrestricted, and so is a singlet where that lowers it. Each species has the spin that is lowest in ωB97M-V, which is the main method. ωB97M(2) is a double hybrid. Its second-order term can fail badly for a partly filled d shell, above all in the first row.", "CCSD(T)": "On restricted Hartree–Fock orbitals, in x2c-TZVPPall, plus MP2's change on going to x2c-QZVPPall with added diffuse functions. Hf to Hg instead have cc-pwCVTZ-PP and cc-pwCVQZ-PP, with core potentials. The valence is correlated, with any shells just under it, and the rest is frozen. It isn't extrapolated to a complete basis.", "thermal_terms": "An ideal gas at 1 bar, of rigid rotors with PBE0-D3(BJ)'s unscaled harmonic vibrations. The entropy of modes under about 100 cm⁻¹ is damped by Grimme's formula. Only one conformer counts, so entropies and free energies of floppy molecules are rough. All the methods share these terms, and the spin–orbit shift.", "charges_and_bond_orders": "Intrinsic charges and spin populations come from the DFT code's own form of intrinsic atomic orbitals, and bond orders are Wiberg–Mayer indices in similar orbitals.", "spin_orbit_coupling": "Its shift is that of self-consistent two-component PBE0, in a triple-zeta basis with spin–orbit core potentials on heavy atoms. A light degenerate radical has its first-order lowering instead, and a free F, Cl or Br atom has its hydride's shift plus that lowering (an atom's from the DFT code's built-in PBE atom)."}, "check_against_measurements": "This reaction counts as unchecked, as the check had too few cases like it. On 30 measured transition metals' bond enthalpies (nearly all to F, Cl or methyl, and none of them to Zr or Hf), ωB97M-V is off by a mean of 18 kJ/mol (4.8%), and passes the marks that were set beforehand.", "check_of_the_search": "Of 139 random reactions that were searched again, with 2.5 times the effort and other random starts, 0 of 263 species and 2 of 32 saddles came out over 4 kJ/mol lower. The largest fall in a barrier was 41 kJ/mol (13%). The reaction enthalpies moved by a mean of 0.1 kJ/mol (0.04%). That leaves out 1 whose repeat hadn't ended.", "doubts": ["Some of these results are doubtful; see the notes after them."], "products_less_reactants": {"enthalpy_at_298_K_kJ_per_mol": {"ωB97M-V": 422.1, "PBE0-D3(BJ)": 427.1, "r²SCAN-D4": 433.0, "ωB97M(2)": 477.8, "CCSD(T)": 461.6}, "agreement": "The 5 values agree on its sign. They span 56 kJ/mol, or 13% of ωB97M-V's.", "its_parts_kJ_per_mol": {"ωB97M-V electronic energy": 439.1, "spin–orbit shift": -0.5, "PBE0-D3(BJ) zero-point energy": -22.3, "heating to 298 K": 5.8}, "PBE0-D3(BJ)_entropy_at_298_K_J_per_mol_K": 221, "ωB97M-V_Gibbs_energy_at_1_bar_kJ_per_mol": {"298 K": 356, "500 K": 311, "700 K": 267}, "D3(BJ)_dispersion's_part_of_PBE0's_value_kJ_per_mol": 17.7}, "the_broken_bond_in_PBE0-D3(BJ)": {"ligand": "Cp", "binds": "by 5 of its 5 possible donor atoms", "distances_Å": {"Rh–C": [2.192, 2.192, 2.196, 2.263, 2.263]}, "sum_of_those_bonds'_orders": 1.18, "ligand's_intrinsic_charge_e": -0.37, "ligand's_Bader_charge_e": -0.24, "electronic_energy_to_part_the_unrelaxed_fragments_kJ_per_mol": 484, "their_relaxation_afterwards_kJ_per_mol": {"the rest": -22, "the ligand": -16}}, "ceilings_on_the_rate": {"method": "A rough ceiling, as no path was searched: the equilibrium constant, times the rate at which the two products would rejoin if every collision of hard spheres 5 Å across did so, and at most kT/h. A barrier to rejoining, a change of spin or the need to line up makes the real rate lower, perhaps by powers of ten. It's the forward rate alone, in the high-pressure limit, so a small molecule at a reactor's pressure can be far slower, and a surface far faster. The rates aren't checked against measurements, and an error of 10 kJ/mol changes one 8-fold at 300 °C. The methods share their entropies, whose error can be tenfold too, and isn't in the spread.", "200 °C": {"log10_of_the_rate_per_s": {"PBE0-D3(BJ)": -25.8, "r²SCAN-D4": -26.5, "ωB97M(2)": -31.4, "CCSD(T)": -29.6}, "spread_across_methods_in_powers_of_ten": 6.1, "in_ωB97M-V": {"set_by": "the products' parting", "ΔH_kJ_per_mol": 422, "log10_of_the_prefactor_of_exp(−ΔH/RT)_per_s": 21.3}}, "300 °C": {"log10_of_the_rate_per_s": {"PBE0-D3(BJ)": -17.6, "r²SCAN-D4": -18.2, "ωB97M(2)": -22.3, "CCSD(T)": -20.8}, "spread_across_methods_in_powers_of_ten": 5.1, "in_ωB97M-V": {"set_by": "the products' parting", "ΔH_kJ_per_mol": 422, "log10_of_the_prefactor_of_exp(−ΔH/RT)_per_s": 21.3}}, "400 °C": {"log10_of_the_rate_per_s": {"PBE0-D3(BJ)": -11.9, "r²SCAN-D4": -12.4, "ωB97M(2)": -15.8, "CCSD(T)": -14.6}, "spread_across_methods_in_powers_of_ten": 4.3, "in_ωB97M-V": {"set_by": "the products' parting", "ΔH_kJ_per_mol": 421, "log10_of_the_prefactor_of_exp(−ΔH/RT)_per_s": 21.2}}}, "species": [{"species": "RhCp(C4H6)", "name": "(butadiene)(cyclopentadienyl)rhodium", "formula": "C9H11Rh", "spin": "singlet", "spins_tried": ["singlet", "triplet"], "starts_relaxed": {"by the learned potential": 54, "by DFT, until clearly higher": 4}, "in_PBE0-D3(BJ)": {"bonds_to_the_centre": [{"ligand": "Cp", "count": 1, "binds": "by 5 of its 5 possible donor atoms", "distances_Å": {"Rh–C": [2.192, 2.192, 2.196, 2.263, 2.263]}, "sum_of_those_bonds'_orders": 1.18, "ligand's_intrinsic_charge_e": -0.37}, {"ligand": "C4H6", "count": 1, "binds": "by 4 of its 4 possible donor atoms", "distances_Å": {"Rh–C": [2.091, 2.091, 2.121, 2.121]}, "sum_of_those_bonds'_orders": 1.88, "ligand's_intrinsic_charge_e": -0.34}], "angles_degrees": {"C4H6–Rh–Cp": [175]}, "centre's_charge_e": {"intrinsic": 0.71, "Bader": 0.49}, "dipole_moment_D": 0.81, "highest_filled_level_eV": -5.64, "orbital_gap_eV": 5.32, "zero_point_energy_kJ_per_mol": 454.5, "entropy_at_298_K_J_per_mol_K": 388, "strongest_harmonic_infrared_bands_[cm⁻¹,km/mol]": [[804, 28], [814, 42], [1033, 14], [3135, 38], [3216, 24]], "atoms_Å": "Rh 0.000 0.000 0.000; C -0.887 -0.023 2.082; C -0.841 -1.353 1.607; C 0.519 -1.668 1.324; C 1.327 -0.547 1.662; C 0.444 0.483 2.091; H -1.772 0.521 2.374; H -1.684 -2.012 1.471; H 0.879 -2.612 0.947; H 2.401 -0.488 1.602; H 0.737 1.474 2.403; C 0.353 1.808 -1.052; C -0.898 1.241 -1.423; C -0.867 -0.099 -1.901; C 0.410 -0.722 -1.952; H 0.330 2.734 -0.488; H 1.220 1.703 -1.693; H -1.845 1.725 -1.218; H -1.791 -0.642 -2.060; H 0.433 -1.796 -2.099; H 1.264 -0.201 -2.370"}}, {"species": "Rh(C4H6)", "name": "(butadiene)rhodium", "formula": "C4H6Rh", "spin": "doublet", "⟨S²⟩_in_ωB97M-V": 0.756, "spins_tried": ["doublet", "quartet"], "starts_relaxed": {"by the learned potential": 46, "by DFT, until clearly higher": 5}, "in_PBE0-D3(BJ)": {"bonds_to_the_centre": [{"ligand": "C4H6", "count": 1, "binds": "by 4 of its 4 possible donor atoms", "distances_Å": {"Rh–C": [2.08, 2.08, 2.199, 2.199]}, "sum_of_those_bonds'_orders": 1.93, "ligand's_intrinsic_charge_e": -0.33}], "centre's_charge_e": {"intrinsic": 0.33, "Bader": 0.23}, "centre's_intrinsic_spin_population": 0.78, "dipole_moment_D": 1.1, "highest_filled_level_eV": -4.68, "orbital_gap_eV": 3.0, "zero_point_energy_kJ_per_mol": 226.8, "entropy_at_298_K_J_per_mol_K": 323, "strongest_harmonic_infrared_bands_[cm⁻¹,km/mol]": [[426, 20], [567, 31], [719, 26], [880, 73], [1536, 29]], "atoms_Å": "Rh 0.000 0.000 0.000; C -0.571 1.649 -1.338; C 0.072 2.072 -0.169; C 1.361 1.555 0.235; C 2.053 0.598 -0.516; H -1.595 1.966 -1.498; H -0.020 1.400 -2.238; H -0.464 2.681 0.552; H 1.706 1.812 1.231; H 2.937 0.151 -0.078; H 2.018 0.584 -1.599"}}, {"species": "Cp", "name": "cyclopentadienyl radical", "formula": "C5H5", "smiles": "[CH]1C=CC=C1", "spin": "doublet", "⟨S²⟩_in_ωB97M-V": 0.767}], "notes_on_the_results": {"doubts": ["ωB97M-V's reaction energy is 39 kJ/mol below CCSD(T)'s 479 (both electronic), so the main value is unsure.", "The reaction energy by ωB97M(2) lies 45 kJ/mol outside the range of ωB97M-V, PBE0-D3(BJ) and r²SCAN-D4. Either side may be wrong, as where one determinant describes a species badly."]}, "run_times": ["search over shapes, conformers and spins, with the learned potential OrbMol-v2, 3 runs (10 to 21 atoms): 20 to 173 s each on 4 vCPUs (AMD EPYC).", "PBE0-D3(BJ) relaxations and vibrations, in the DFT code (21 atoms): 345 s on 8 vCPUs (AMD EPYC).", "single points in four functionals, with PBE0's charges and bond orders, in the DFT code (21 atoms): 177 s on 8 vCPUs (AMD EPYC).", "PBE0-D3(BJ) relaxations and vibrations, in the DFT code, 2 runs (10 to 11 atoms): 28 to 443 s each on 4 vCPUs (AMD EPYC).", "single points in four functionals, with PBE0's charges and bond orders, in the DFT code, 2 runs (10 to 11 atoms): 54 to 233 s each on 4 vCPUs (AMD EPYC).", "PBE0 single points without and with spin–orbit coupling, in the DFT code (21 atoms): 14 s on 8 vCPUs (AMD EPYC).", "CCSD(T) in a triple-zeta basis, and MP2 in a quadruple-zeta one, in the DFT code (21 atoms): 599 s on 32 vCPUs (AMD EPYC).", "PBE0 single points without and with spin–orbit coupling, in the DFT code, 2 runs (10 to 11 atoms): 14 to 63 s each on 4 vCPUs (AMD EPYC).", "CCSD(T) in a triple-zeta basis, and MP2 in a quadruple-zeta one, in the DFT code (11 atoms): 373 s on 16 vCPUs (AMD EPYC).", "CCSD(T) in a triple-zeta basis, and MP2 in a quadruple-zeta one, in the DFT code (10 atoms): 66 s on 8 vCPUs (AMD EPYC).", "PBE0-D3(BJ) single points of the two unrelaxed fragments, in the DFT code (11 atoms): 11 s on 8 vCPUs (AMD EPYC)."]}